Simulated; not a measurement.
{"material": "amorphous Ti₀.₉Hf₀.₁O₁.₄₅N₀.₃₆ on 4H-SiC", "family": "amorphous insulators on GaN and silicon carbide", "design": {"channel": "4H-SiC", "host": "Ti", "guest": "Hf", "share": 0.1, "nitrogen": 0.2}, "what": "one periodic stack of amorphous Ti₀.₉Hf₀.₁O₁.₄₅N₀.₃₆ and 4H-SiC(0001), with two interfaces", "formula": "Hf4Ti34C120H24N16O64Si120", "method": "Quenched from the melt with the learned potential PET-MAD, and partly relaxed in r²SCAN with the channel's inner planes held. The barriers use this stack's line-up, HSE06 edges for the channel, and dielectric-dependent PBE0 edges for the vibrating glass. The channel is two mirrored halves, whose backs are capped with hydrogen and face each other across a gap.", "check_against_measurements": {"summary": "Barriers for holes were compared with 18 photoemission values from three groups, mostly of simple oxides on GaN. A change of insulator within one group's values was 0.63 eV off, against 1.03 eV for predicting no change, but among the metal oxides alone it was hardly better than predicting no change. Barriers for electrons failed the same check (1.6 eV off, no better than no change), and oxynitrides, the interface's own dipole and the other properties are unchecked.", "properties": {"barrier for holes": {"bar": "missed, with an error in a change of 0.63 eV, where 0.5 was allowed and predicting no change gives 1.03", "least_change_taken_as_resolved": "0.65 eV"}}, "failed": {"barrier for electrons": "an error in a change of 1.63 eV, against a bar of 0.50 and 1.60 for predicting no change"}}, "known_limit": "Against 12 measured cases on GaN and SiC, ten of this method's conduction edges were within about 0.8 eV, as often high as low. MgO's was about 3 eV too low, and that of an oxide of Al and Ti 1.5 eV too high. So a change in the barrier for electrons between insulators was no better than predicting none.", "caveats": ["By our own rule, a cell is partly crystallised if its cations' strongest Bragg peak is over half a perfect crystal's. Glassy ones have 0.15 to 0.4 of it, and some lie between.", "The hybrid's gaps of these glasses can miss those of real films by about 2 eV either way. Silica's is 9.9 eV against a measured 8.9 (Afanas'ev and Stesmans, 2000), and MgO's barriers on GaN are 2.3 eV for holes and 0.1 for electrons, against a measured 1.2 and 2.8 (Supardan and colleagues, 2019)."], "quench_ps": 14.1, "partly_crystallised": false, "strongest_bragg_peak_of_the_cations": 0.245, "barriers_ev": {"electrons": -0.792, "holes": 1.095}, "r2scan_gap_at_one_k_point_ev": 1.642, "largest_force_left_ev_angstrom": 0.029, "structure_from_learned_potential": {"lattice_angstrom": [[9.228, 5.328, 0.0], [-9.228, 5.328, 0.0], [0.0, 0.0, 44.954]], "sites_fractional": [["Si", 0.0014, 0.5016, 0.6095], ["Si", 0.1645, 0.8333, 0.6092], ["Si", 0.9933, 0.9991, 0.6104], ["Si", 0.1668, 0.336, 0.611], ["Si", 0.3332, 0.6685, 0.6091], ["Si", 0.3314, 0.1702, 0.6091], ["Si", 0.5006, 0.5027, 0.6091], ["Si", 0.6658, 0.8331, 0.6077], ["Si", 0.499, 0.006, 0.6099], ["Si", 0.6674, 0.3356, 0.6106], ["Si", 0.835, 0.6664, 0.6105], ["Si", 0.8299, 0.165, 0.6093], ["C", 0.1672, 0.668, 0.5951], ["C", 0.3309, 0.0021, 0.5958], ["C", 0.1628, 0.1667, 0.5969], ["C", 0.3335, 0.5014, 0.5954], ["C", 0.499, 0.8368, 0.5961], ["C", 0.4998, 0.3353, 0.5956], ["C", 0.6683, 0.6669, 0.5955], ["C", 0.831, 0.0003, 0.5946], ["C", 0.6665, 0.1693, 0.5957], ["C", 0.834, 0.5007, 0.596], ["C", 0.998, 0.8348, 0.5961], ["C", 0.9989, 0.3328, 0.5965], ["Si", 0.1667, 0.6668, 0.5534], ["Si", 0.3329, 0.0005, 0.5537], ["Si", 0.1658, 0.1667, 0.5541], ["Si", 0.3331, 0.4999, 0.5536], ["Si", 0.4996, 0.8341, 0.5537], ["Si", 0.5001, 0.3337, 0.5537], ["Si", 0.6672, 0.6664, 0.5535], ["Si", 0.8331, 0.0002, 0.5532], ["Si", 0.6667, 0.1673, 0.5538], ["Si", 0.8334, 0.5, 0.5539], ["Si", 0.9993, 0.8335, 0.5539], ["Si", 0.9998, 0.3332, 0.554], ["C", 0.1667, 0.5, 0.5397], ["C", 0.3333, 0.8333, 0.5397], ["C", 0.1667, 1.0, 0.5397], ["C", 0.3333, 0.3333, 0.5397], ["C", 0.5, 0.6667, 0.5397], ["C", 0.5, 0.1667, 0.5397], ["C", 0.6667, 0.5, 0.5397], ["C", 0.8333, 0.8333, 0.5397], ["C", 0.6667, 1.0, 0.5397], ["C", 0.8333, 0.3333, 0.5397], ["C", 0.0, 0.6667, 0.5397], ["C", 0.0, 0.1667, 0.5397], ["Si", 0.1667, 0.5, 0.4976], ["Si", 0.3333, 0.8333, 0.4976], ["Si", 0.1667, 1.0, 0.4976], ["Si", 0.3333, 0.3333, 0.4976], ["Si", 0.5, 0.6667, 0.4976], ["Si", 0.5, 0.1667, 0.4976], ["Si", 0.6667, 0.5, 0.4976], ["Si", 0.8333, 0.8333, 0.4976], ["Si", 0.6667, 1.0, 0.4976], ["Si", 0.8333, 0.3333, 0.4976], ["Si", 0.0, 0.6667, 0.4976], ["Si", 0.0, 0.1667, 0.4976], ["C", 0.1667, 0.6667, 0.4836], ["C", 0.3333, 0.0, 0.4836], ["C", 0.1667, 0.1667, 0.4836], ["C", 0.3333, 0.5, 0.4836], ["C", 0.5, 0.8333, 0.4836], ["C", 0.5, 0.3333, 0.4836], ["C", 0.6667, 0.6667, 0.4836], ["C", 0.8333, 0.0, 0.4836], ["C", 0.6667, 0.1667, 0.4836], ["C", 0.8333, 0.5, 0.4836], ["C", 0.0, 0.8333, 0.4836], ["C", 0.0, 0.3333, 0.4836], ["Si", 0.1667, 0.6667, 0.4416], ["Si", 0.3333, 0.0, 0.4416], ["Si", 0.1667, 0.1667, 0.4416], ["Si", 0.3333, 0.5, 0.4416], ["Si", 0.5, 0.8333, 0.4416], ["Si", 0.5, 0.3333, 0.4416], ["Si", 0.6667, 0.6667, 0.4416], ["Si", 0.8333, 0.0, 0.4416], ["Si", 0.6667, 0.1667, 0.4416], ["Si", 0.8333, 0.5, 0.4416], ["Si", 0.0, 0.8333, 0.4416], ["Si", 0.0, 0.3333, 0.4416], ["C", 1.0, 0.5, 0.4277], ["C", 0.1667, 0.8333, 0.4277], ["C", 0.0, 0.0, 0.4277], ["C", 0.1667, 0.3333, 0.4277], ["C", 0.3333, 0.6667, 0.4277], ["C", 0.3333, 0.1667, 0.4277], ["C", 0.5, 0.5, 0.4277], ["C", 0.6667, 0.8333, 0.4277], ["C", 0.5, 1.0, 0.4277], ["C", 0.6667, 0.3333, 0.4277], ["C", 0.8333, 0.6667, 0.4277], ["C", 0.8333, 0.1667, 0.4277], ["Si", 1.0, 0.5, 0.3856], ["Si", 0.1667, 0.8333, 0.3856], ["Si", 0.0, 0.0, 0.3856], ["Si", 0.1667, 0.3333, 0.3856], ["Si", 0.3333, 0.6667, 0.3856], ["Si", 0.3333, 0.1667, 0.3856], ["Si", 0.5, 0.5, 0.3856], ["Si", 0.6667, 0.8333, 0.3856], ["Si", 0.5, 1.0, 0.3856], ["Si", 0.6667, 0.3333, 0.3856], ["Si", 0.8333, 0.6667, 0.3856], ["Si", 0.8333, 0.1667, 0.3856], ["C", 0.1667, 0.6667, 0.3715], ["C", 0.3333, 0.0, 0.3715], ["C", 0.1667, 0.1667, 0.3715], ["C", 0.3333, 0.5, 0.3715], ["C", 0.5, 0.8333, 0.3715], ["C", 0.5, 0.3333, 0.3715], ["C", 0.6667, 0.6667, 0.3715], ["C", 0.8333, 0.0, 0.3715], ["C", 0.6667, 0.1667, 0.3715], ["C", 0.8333, 0.5, 0.3715], ["C", 0.0, 0.8333, 0.3715], ["C", 0.0, 0.3333, 0.3715], ["H", 0.1667, 0.6667, 0.3477], ["H", 0.3333, 0.0, 0.3477], ["H", 0.1667, 0.1667, 0.3477], ["H", 0.3333, 0.5, 0.3477], ["H", 0.5, 0.8333, 0.3477], ["H", 0.5, 0.3333, 0.3477], ["H", 0.6667, 0.6667, 0.3477], ["H", 0.8333, 0.0, 0.3477], ["H", 0.6667, 0.1667, 0.3477], ["H", 0.8333, 0.5, 0.3477], ["H", 0.0, 0.8333, 0.3477], ["H", 0.0, 0.3333, 0.3477], ["Si", 0.9977, 0.5008, 0.9975], ["Si", 0.1649, 0.8358, 0.9989], ["Si", 0.001, 0.0034, 0.0012], ["Si", 0.1669, 0.3345, 0.0007], ["Si", 0.332, 0.668, 0.9992], ["Si", 0.3325, 0.1695, 0.0007], ["Si", 0.4994, 0.5018, 0.0009], ["Si", 0.6689, 0.8391, 0.0003], ["Si", 0.4989, 0.9988, 0.9984], ["Si", 0.6643, 0.3353, 0.9995], ["Si", 0.8359, 0.6705, 0.0007], ["Si", 0.8344, 0.1685, 0.0006], ["C", 0.1645, 0.668, 0.013], ["C", 0.3334, 0.0016, 0.013], ["C", 0.167, 0.1691, 0.0148], ["C", 0.3327, 0.5016, 0.0141], ["C", 0.4997, 0.8338, 0.0139], ["C", 0.4996, 0.3348, 0.0145], ["C", 0.6677, 0.67, 0.0134], ["C", 0.8341, 0.0023, 0.0149], ["C", 0.6656, 0.1682, 0.0128], ["C", 0.8325, 0.5008, 0.0133], ["C", 0.0002, 0.8361, 0.0146], ["C", 0.0006, 0.3363, 0.0137], ["Si", 0.1661, 0.6668, 0.0552], ["Si", 0.3334, 0.9999, 0.0554], ["Si", 0.1668, 0.1673, 0.0564], ["Si", 0.333, 0.5003, 0.056], ["Si", 0.4997, 0.8334, 0.0557], ["Si", 0.5, 0.3334, 0.0562], ["Si", 0.6669, 0.6674, 0.0559], ["Si", 0.8333, 0.0002, 0.0564], ["Si", 0.6661, 0.1668, 0.0554], ["Si", 0.8336, 0.5, 0.0556], ["Si", 0.0002, 0.8336, 0.0562], ["Si", 0.0003, 0.3343, 0.0558], ["C", 0.1667, 0.5, 0.0699], ["C", 0.3333, 0.8333, 0.0699], ["C", 0.1667, 1.0, 0.0699], ["C", 0.3333, 0.3333, 0.0699], ["C", 0.5, 0.6667, 0.0699], ["C", 0.5, 0.1667, 0.0699], ["C", 0.6667, 0.5, 0.0699], ["C", 0.8333, 0.8333, 0.0699], ["C", 0.6667, 1.0, 0.0699], ["C", 0.8333, 0.3333, 0.0699], ["C", 0.0, 0.6667, 0.0699], ["C", 0.0, 0.1667, 0.0699], ["Si", 0.1667, 0.5, 0.112], ["Si", 0.3333, 0.8333, 0.112], ["Si", 0.1667, 1.0, 0.112], ["Si", 0.3333, 0.3333, 0.112], ["Si", 0.5, 0.6667, 0.112], ["Si", 0.5, 0.1667, 0.112], ["Si", 0.6667, 0.5, 0.112], ["Si", 0.8333, 0.8333, 0.112], ["Si", 0.6667, 1.0, 0.112], ["Si", 0.8333, 0.3333, 0.112], ["Si", 0.0, 0.6667, 0.112], ["Si", 0.0, 0.1667, 0.112], ["C", 0.1667, 0.6667, 0.126], ["C", 0.3333, 0.0, 0.126], ["C", 0.1667, 0.1667, 0.126], ["C", 0.3333, 0.5, 0.126], ["C", 0.5, 0.8333, 0.126], ["C", 0.5, 0.3333, 0.126], ["C", 0.6667, 0.6667, 0.126], ["C", 0.8333, 0.0, 0.126], ["C", 0.6667, 0.1667, 0.126], ["C", 0.8333, 0.5, 0.126], ["C", 0.0, 0.8333, 0.126], ["C", 0.0, 0.3333, 0.126], ["Si", 0.1667, 0.6667, 0.168], ["Si", 0.3333, 0.0, 0.168], ["Si", 0.1667, 0.1667, 0.168], ["Si", 0.3333, 0.5, 0.168], ["Si", 0.5, 0.8333, 0.168], ["Si", 0.5, 0.3333, 0.168], ["Si", 0.6667, 0.6667, 0.168], ["Si", 0.8333, 0.0, 0.168], ["Si", 0.6667, 0.1667, 0.168], ["Si", 0.8333, 0.5, 0.168], ["Si", 0.0, 0.8333, 0.168], ["Si", 0.0, 0.3333, 0.168], ["C", 1.0, 0.5, 0.1819], ["C", 0.1667, 0.8333, 0.1819], ["C", 0.0, 0.0, 0.1819], ["C", 0.1667, 0.3333, 0.1819], ["C", 0.3333, 0.6667, 0.1819], ["C", 0.3333, 0.1667, 0.1819], ["C", 0.5, 0.5, 0.1819], ["C", 0.6667, 0.8333, 0.1819], ["C", 0.5, 1.0, 0.1819], ["C", 0.6667, 0.3333, 0.1819], ["C", 0.8333, 0.6667, 0.1819], ["C", 0.8333, 0.1667, 0.1819], ["Si", 1.0, 0.5, 0.224], ["Si", 0.1667, 0.8333, 0.224], ["Si", 0.0, 0.0, 0.224], ["Si", 0.1667, 0.3333, 0.224], ["Si", 0.3333, 0.6667, 0.224], ["Si", 0.3333, 0.1667, 0.224], ["Si", 0.5, 0.5, 0.224], ["Si", 0.6667, 0.8333, 0.224], ["Si", 0.5, 1.0, 0.224], ["Si", 0.6667, 0.3333, 0.224], ["Si", 0.8333, 0.6667, 0.224], ["Si", 0.8333, 0.1667, 0.224], ["C", 0.1667, 0.6667, 0.2381], ["C", 0.3333, 0.0, 0.2381], ["C", 0.1667, 0.1667, 0.2381], ["C", 0.3333, 0.5, 0.2381], ["C", 0.5, 0.8333, 0.2381], ["C", 0.5, 0.3333, 0.2381], ["C", 0.6667, 0.6667, 0.2381], ["C", 0.8333, 0.0, 0.2381], ["C", 0.6667, 0.1667, 0.2381], ["C", 0.8333, 0.5, 0.2381], ["C", 0.0, 0.8333, 0.2381], ["C", 0.0, 0.3333, 0.2381], ["H", 0.1667, 0.6667, 0.2619], ["H", 0.3333, 0.0, 0.2619], ["H", 0.1667, 0.1667, 0.2619], ["H", 0.3333, 0.5, 0.2619], ["H", 0.5, 0.8333, 0.2619], ["H", 0.5, 0.3333, 0.2619], ["H", 0.6667, 0.6667, 0.2619], ["H", 0.8333, 0.0, 0.2619], ["H", 0.6667, 0.1667, 0.2619], ["H", 0.8333, 0.5, 0.2619], ["H", 0.0, 0.8333, 0.2619], ["H", 0.0, 0.3333, 0.2619], ["Ti", 0.7475, 0.0398, 0.7844], ["O", 0.5985, 0.4978, 0.7584], ["Ti", 0.619, 0.2403, 0.8285], ["Ti", 0.4059, 0.381, 0.7693], ["O", 0.3521, 0.2885, 0.9132], ["O", 0.6068, 0.8642, 0.6951], ["Ti", 0.4813, 0.1708, 0.6682], ["Ti", 0.7051, 0.6773, 0.8967], ["Ti", 0.9632, 0.4939, 0.7242], ["O", 0.4407, 0.0973, 0.8101], ["O", 0.0038, 0.154, 0.915], ["O", 0.3784, 0.0492, 0.883], ["O", 0.3357, 0.6633, 0.6458], ["N", 0.7509, 0.1973, 0.8043], ["O", 0.6221, 0.0053, 0.7524], ["N", 0.0089, 0.0159, 0.9629], ["Ti", 0.9248, 0.87, 0.7708], ["O", 0.9081, 0.0058, 0.8041], ["O", 0.0557, 0.3862, 0.7122], ["O", 0.5008, 0.4977, 0.9646], ["O", 0.1515, 0.8223, 0.6451], ["O", 0.817, 0.1412, 0.646], ["O", 0.5088, 0.5154, 0.6459], ["O", 0.3734, 0.7048, 0.8445], ["O", 0.1372, 0.0121, 0.9123], ["O", 0.3382, 0.412, 0.858], ["O", 0.994, 0.6068, 0.804], ["N", 0.6163, 0.8528, 0.8051], ["Ti", 0.8478, 0.5346, 0.9366], ["O", 0.3781, 0.0624, 0.7002], ["O", 0.9626, 0.993, 0.6467], ["Ti", 0.5304, 0.6781, 0.6742], ["O", 0.4955, 0.9813, 0.9626], ["Ti", 0.7701, 0.5419, 0.7764], ["O", 0.4312, 0.6883, 0.7497], ["Ti", 0.1654, 0.4996, 0.9436], ["Ti", 0.2656, 0.5421, 0.7318], ["O", 0.1687, 0.335, 0.9632], ["Ti", 0.1757, 0.5109, 0.6682], ["O", 0.8954, 0.833, 0.8593], ["Ti", 0.1652, 0.1597, 0.9396], ["O", 0.6572, 0.4149, 0.8108], ["O", 0.4925, 0.2924, 0.8535], ["Hf", 0.0783, 0.1874, 0.8225], ["N", 0.9577, 0.6802, 0.9116], ["Hf", 0.3838, 0.5971, 0.8805], ["N", 0.8436, 0.4267, 0.7573], ["O", 0.5642, 0.9886, 0.854], ["O", 0.1314, 0.594, 0.7508], ["Hf", 0.0062, 0.7592, 0.8324], ["N", 0.9926, 0.4932, 0.9589], ["O", 0.1088, 0.903, 0.8003], ["Ti", 0.9227, 0.3463, 0.7878], ["Hf", 0.4989, 0.8273, 0.9363], ["Ti", 0.7242, 0.1002, 0.8738], ["N", 0.3432, 0.5297, 0.6942], ["Ti", 0.8166, 0.9989, 0.6677], ["O", 0.5034, 0.3497, 0.6904], ["Ti", 0.5208, 0.3783, 0.9391], ["O", 0.6563, 0.3475, 0.9628], ["O", 0.2625, 0.2276, 0.8002], ["N", 0.6127, 0.6415, 0.8551], ["O", 0.0709, 0.8694, 0.6991], ["O", 0.691, 0.015, 0.9124], ["Ti", 0.0122, 0.836, 0.9359], ["Ti", 0.7456, 0.8082, 0.8282], ["Ti", 0.3308, 0.1877, 0.8776], ["O", 0.8837, 0.0863, 0.8593], ["O", 0.0688, 0.0447, 0.75], ["Ti", 0.4279, 0.7059, 0.8054], ["O", 0.3282, 0.1852, 0.9642], ["O", 0.6787, 0.859, 0.9635], ["O", 0.7708, 0.8701, 0.7525], ["O", 0.2525, 0.3858, 0.7508], ["O", 0.9332, 0.2074, 0.7641], ["Ti", 0.604, 0.8474, 0.7356], ["O", 0.8513, 0.8682, 0.9148], ["N", 0.6679, 0.4934, 0.9135], ["O", 0.3726, 0.7911, 0.8996], ["O", 0.149, 0.8412, 0.9629], ["O", 0.8511, 0.6776, 0.9638], ["N", 0.6584, 0.338, 0.6487], ["O", 0.389, 0.2103, 0.7557], ["O", 0.8547, 0.5379, 0.6966], ["Ti", 0.1436, 0.7444, 0.7748], ["O", 0.4354, 0.5217, 0.8019], ["Ti", 0.9896, 0.0166, 0.8824], ["O", 0.6521, 0.6444, 0.6927], ["Ti", 0.5033, 0.4648, 0.8364], ["O", 0.8955, 0.078, 0.7036], ["N", 0.1488, 0.113, 0.8579], ["Ti", 0.0293, 0.7152, 0.6754], ["O", 0.3017, 0.77, 0.793], ["O", 0.6662, 0.8294, 0.6444], ["N", 0.1813, 0.355, 0.6491], ["O", 0.022, 0.5131, 0.6457], ["O", 0.8405, 0.6561, 0.6472], ["Ti", 0.3009, 0.0761, 0.7858], ["Ti", 0.3197, 0.3368, 0.677], ["O", 0.2022, 0.495, 0.9052], ["Ti", 0.2123, 0.0256, 0.7191], ["N", 0.1993, 0.199, 0.7038], ["Ti", 0.0462, 0.189, 0.7278], ["O", 0.2425, 0.9272, 0.7538], ["O", 0.9379, 0.7174, 0.7552], ["O", 0.1324, 0.6447, 0.6953], ["N", 0.5498, 0.6844, 0.911], ["O", 0.3375, 0.1863, 0.6463], ["N", 0.3294, 0.6605, 0.961], ["N", 0.8089, 0.7182, 0.8033], ["O", 0.4941, 0.0304, 0.6458], ["Ti", 0.3642, 0.8849, 0.8669], ["O", 0.1783, 0.8024, 0.8544], ["Ti", 0.8428, 0.0281, 0.939], ["Ti", 0.6839, 0.4928, 0.6743], ["O", 0.8392, 0.1579, 0.9645], ["O", 0.0624, 0.3598, 0.8151], ["O", 0.7323, 0.2668, 0.8632]]}, "structure_after_r2scan": {"lattice_angstrom": [[9.228, 5.328, 0.0], [-9.228, 5.328, 0.0], [0.0, 0.0, 44.954]], "sites_fractional": [["Si", 0.0039, 0.5004, 0.6095], ["Si", 0.1663, 0.832, 0.609], ["Si", 0.9953, 0.9978, 0.6103], ["Si", 0.1695, 0.3353, 0.6109], ["Si", 0.3352, 0.6676, 0.6089], ["Si", 0.3336, 0.1691, 0.6089], ["Si", 0.5023, 0.502, 0.6089], ["Si", 0.6678, 0.8323, 0.6076], ["Si", 0.5006, 0.0042, 0.6096], ["Si", 0.6695, 0.3341, 0.6104], ["Si", 0.8369, 0.6648, 0.6105], ["Si", 0.8315, 0.1635, 0.6096], ["C", 0.1689, 0.6672, 0.595], ["C", 0.3324, 0.0009, 0.5958], ["C", 0.1647, 0.1657, 0.5969], ["C", 0.3351, 0.5007, 0.5953], ["C", 0.5009, 0.8357, 0.5961], ["C", 0.5016, 0.3346, 0.5956], ["C", 0.6703, 0.6661, 0.5955], ["C", 0.8329, 0.9996, 0.5947], ["C", 0.6683, 0.1677, 0.5956], ["C", 0.8363, 0.4999, 0.596], ["C", 0.9995, 0.8336, 0.5962], ["C", 0.0003, 0.3313, 0.5967], ["Si", 0.167, 0.6666, 0.5534], ["Si", 0.333, 0.0001, 0.5537], ["Si", 0.166, 0.1664, 0.5541], ["Si", 0.3333, 0.4997, 0.5536], ["Si", 0.4999, 0.8339, 0.5537], ["Si", 0.5004, 0.3337, 0.5537], ["Si", 0.6676, 0.6662, 0.5535], ["Si", 0.8334, 0.0001, 0.5532], ["Si", 0.6672, 0.1671, 0.5537], ["Si", 0.8337, 0.4998, 0.5539], ["Si", 0.9994, 0.8332, 0.5539], ["Si", 0.9999, 0.3328, 0.5541], ["C", 0.1667, 0.5, 0.5397], ["C", 0.3333, 0.8333, 0.5397], ["C", 0.1667, 1.0, 0.5397], ["C", 0.3333, 0.3333, 0.5397], ["C", 0.5, 0.6667, 0.5397], ["C", 0.5, 0.1667, 0.5397], ["C", 0.6667, 0.5, 0.5397], ["C", 0.8333, 0.8333, 0.5397], ["C", 0.6667, 1.0, 0.5397], ["C", 0.8333, 0.3333, 0.5397], ["C", 0.0, 0.6667, 0.5397], ["C", 0.0, 0.1667, 0.5397], ["Si", 0.1667, 0.5, 0.4976], ["Si", 0.3333, 0.8333, 0.4976], ["Si", 0.1667, 1.0, 0.4976], ["Si", 0.3333, 0.3333, 0.4976], ["Si", 0.5, 0.6667, 0.4976], ["Si", 0.5, 0.1667, 0.4976], ["Si", 0.6667, 0.5, 0.4976], ["Si", 0.8333, 0.8333, 0.4976], ["Si", 0.6667, 1.0, 0.4976], ["Si", 0.8333, 0.3333, 0.4976], ["Si", 0.0, 0.6667, 0.4976], ["Si", 0.0, 0.1667, 0.4976], ["C", 0.1667, 0.6667, 0.4836], ["C", 0.3333, 0.0, 0.4836], ["C", 0.1667, 0.1667, 0.4836], ["C", 0.3333, 0.5, 0.4836], ["C", 0.5, 0.8333, 0.4836], ["C", 0.5, 0.3333, 0.4836], ["C", 0.6667, 0.6667, 0.4836], ["C", 0.8333, 0.0, 0.4836], ["C", 0.6667, 0.1667, 0.4836], ["C", 0.8333, 0.5, 0.4836], ["C", 0.0, 0.8333, 0.4836], ["C", 0.0, 0.3333, 0.4836], ["Si", 0.1667, 0.6667, 0.4416], ["Si", 0.3333, 0.0, 0.4416], ["Si", 0.1667, 0.1667, 0.4416], ["Si", 0.3333, 0.5, 0.4416], ["Si", 0.5, 0.8333, 0.4416], ["Si", 0.5, 0.3333, 0.4416], ["Si", 0.6667, 0.6667, 0.4416], ["Si", 0.8333, 0.0, 0.4416], ["Si", 0.6667, 0.1667, 0.4416], ["Si", 0.8333, 0.5, 0.4416], ["Si", 0.0, 0.8333, 0.4416], ["Si", 0.0, 0.3333, 0.4416], ["C", 1.0, 0.5, 0.4277], ["C", 0.1667, 0.8333, 0.4277], ["C", 0.0, 0.0, 0.4277], ["C", 0.1667, 0.3333, 0.4277], ["C", 0.3333, 0.6667, 0.4277], ["C", 0.3333, 0.1667, 0.4277], ["C", 0.5, 0.5, 0.4277], ["C", 0.6667, 0.8333, 0.4277], ["C", 0.5, 1.0, 0.4277], ["C", 0.6667, 0.3333, 0.4277], ["C", 0.8333, 0.6667, 0.4277], ["C", 0.8333, 0.1667, 0.4277], ["Si", 1.0, 0.5, 0.3856], ["Si", 0.1667, 0.8333, 0.3856], ["Si", 0.0, 0.0, 0.3856], ["Si", 0.1667, 0.3333, 0.3856], ["Si", 0.3333, 0.6667, 0.3856], ["Si", 0.3333, 0.1667, 0.3856], ["Si", 0.5, 0.5, 0.3856], ["Si", 0.6667, 0.8333, 0.3856], ["Si", 0.5, 1.0, 0.3856], ["Si", 0.6667, 0.3333, 0.3856], ["Si", 0.8333, 0.6667, 0.3856], ["Si", 0.8333, 0.1667, 0.3856], ["C", 0.1667, 0.6667, 0.3715], ["C", 0.3333, 0.0, 0.3715], ["C", 0.1667, 0.1667, 0.3715], ["C", 0.3333, 0.5, 0.3715], ["C", 0.5, 0.8333, 0.3715], ["C", 0.5, 0.3333, 0.3715], ["C", 0.6667, 0.6667, 0.3715], ["C", 0.8333, 0.0, 0.3715], ["C", 0.6667, 0.1667, 0.3715], ["C", 0.8333, 0.5, 0.3715], ["C", 0.0, 0.8333, 0.3715], ["C", 0.0, 0.3333, 0.3715], ["H", 0.1667, 0.6667, 0.3477], ["H", 0.3333, 0.0, 0.3477], ["H", 0.1667, 0.1667, 0.3477], ["H", 0.3333, 0.5, 0.3477], ["H", 0.5, 0.8333, 0.3477], ["H", 0.5, 0.3333, 0.3477], ["H", 0.6667, 0.6667, 0.3477], ["H", 0.8333, 0.0, 0.3477], ["H", 0.6667, 0.1667, 0.3477], ["H", 0.8333, 0.5, 0.3477], ["H", 0.0, 0.8333, 0.3477], ["H", 0.0, 0.3333, 0.3477], ["Si", 0.9969, 0.4977, 0.9983], ["Si", 0.164, 0.8338, 0.9991], ["Si", 0.9995, 0.0005, 0.0011], ["Si", 0.1658, 0.3318, 0.0006], ["Si", 0.3302, 0.665, 0.9995], ["Si", 0.3314, 0.167, 0.0007], ["Si", 0.4983, 0.4994, 0.0011], ["Si", 0.6675, 0.8358, 0.0003], ["Si", 0.4976, 0.9965, 0.9986], ["Si", 0.6633, 0.3324, 0.0001], ["Si", 0.8344, 0.6674, 0.0007], ["Si", 0.8332, 0.1655, 0.0005], ["C", 0.1638, 0.6663, 0.0131], ["C", 0.3326, 0.9998, 0.013], ["C", 0.1659, 0.1668, 0.0147], ["C", 0.3316, 0.4991, 0.0141], ["C", 0.4987, 0.8315, 0.0138], ["C", 0.4984, 0.3326, 0.0146], ["C", 0.6668, 0.6676, 0.0134], ["C", 0.8327, 0.9997, 0.0148], ["C", 0.6649, 0.1656, 0.0128], ["C", 0.8316, 0.4988, 0.0135], ["C", 0.9989, 0.8335, 0.0145], ["C", 0.9995, 0.3332, 0.0137], ["Si", 0.1659, 0.6666, 0.0554], ["Si", 0.3333, 0.9997, 0.0555], ["Si", 0.1665, 0.1668, 0.0564], ["Si", 0.3328, 0.4998, 0.056], ["Si", 0.4995, 0.8328, 0.0557], ["Si", 0.4996, 0.3329, 0.0562], ["Si", 0.6668, 0.667, 0.0559], ["Si", 0.8332, 0.9997, 0.0563], ["Si", 0.6661, 0.1663, 0.0555], ["Si", 0.8334, 0.4997, 0.0558], ["Si", 0.9998, 0.8333, 0.0562], ["Si", 0.0, 0.3336, 0.0558], ["C", 0.1667, 0.5, 0.0699], ["C", 0.3333, 0.8333, 0.0699], ["C", 0.1667, 1.0, 0.0699], ["C", 0.3333, 0.3333, 0.0699], ["C", 0.5, 0.6667, 0.0699], ["C", 0.5, 0.1667, 0.0699], ["C", 0.6667, 0.5, 0.0699], ["C", 0.8333, 0.8333, 0.0699], ["C", 0.6667, 1.0, 0.0699], ["C", 0.8333, 0.3333, 0.0699], ["C", 0.0, 0.6667, 0.0699], ["C", 0.0, 0.1667, 0.0699], ["Si", 0.1667, 0.5, 0.112], ["Si", 0.3333, 0.8333, 0.112], ["Si", 0.1667, 1.0, 0.112], ["Si", 0.3333, 0.3333, 0.112], ["Si", 0.5, 0.6667, 0.112], ["Si", 0.5, 0.1667, 0.112], ["Si", 0.6667, 0.5, 0.112], ["Si", 0.8333, 0.8333, 0.112], ["Si", 0.6667, 1.0, 0.112], ["Si", 0.8333, 0.3333, 0.112], ["Si", 0.0, 0.6667, 0.112], ["Si", 0.0, 0.1667, 0.112], ["C", 0.1667, 0.6667, 0.126], ["C", 0.3333, 0.0, 0.126], ["C", 0.1667, 0.1667, 0.126], ["C", 0.3333, 0.5, 0.126], ["C", 0.5, 0.8333, 0.126], ["C", 0.5, 0.3333, 0.126], ["C", 0.6667, 0.6667, 0.126], ["C", 0.8333, 0.0, 0.126], ["C", 0.6667, 0.1667, 0.126], ["C", 0.8333, 0.5, 0.126], ["C", 0.0, 0.8333, 0.126], ["C", 0.0, 0.3333, 0.126], ["Si", 0.1667, 0.6667, 0.168], ["Si", 0.3333, 0.0, 0.168], ["Si", 0.1667, 0.1667, 0.168], ["Si", 0.3333, 0.5, 0.168], ["Si", 0.5, 0.8333, 0.168], ["Si", 0.5, 0.3333, 0.168], ["Si", 0.6667, 0.6667, 0.168], ["Si", 0.8333, 0.0, 0.168], ["Si", 0.6667, 0.1667, 0.168], ["Si", 0.8333, 0.5, 0.168], ["Si", 0.0, 0.8333, 0.168], ["Si", 0.0, 0.3333, 0.168], ["C", 1.0, 0.5, 0.1819], ["C", 0.1667, 0.8333, 0.1819], ["C", 0.0, 0.0, 0.1819], ["C", 0.1667, 0.3333, 0.1819], ["C", 0.3333, 0.6667, 0.1819], ["C", 0.3333, 0.1667, 0.1819], ["C", 0.5, 0.5, 0.1819], ["C", 0.6667, 0.8333, 0.1819], ["C", 0.5, 1.0, 0.1819], ["C", 0.6667, 0.3333, 0.1819], ["C", 0.8333, 0.6667, 0.1819], ["C", 0.8333, 0.1667, 0.1819], ["Si", 1.0, 0.5, 0.224], ["Si", 0.1667, 0.8333, 0.224], ["Si", 0.0, 0.0, 0.224], ["Si", 0.1667, 0.3333, 0.224], ["Si", 0.3333, 0.6667, 0.224], ["Si", 0.3333, 0.1667, 0.224], ["Si", 0.5, 0.5, 0.224], ["Si", 0.6667, 0.8333, 0.224], ["Si", 0.5, 1.0, 0.224], ["Si", 0.6667, 0.3333, 0.224], ["Si", 0.8333, 0.6667, 0.224], ["Si", 0.8333, 0.1667, 0.224], ["C", 0.1667, 0.6667, 0.2381], ["C", 0.3333, 0.0, 0.2381], ["C", 0.1667, 0.1667, 0.2381], ["C", 0.3333, 0.5, 0.2381], ["C", 0.5, 0.8333, 0.2381], ["C", 0.5, 0.3333, 0.2381], ["C", 0.6667, 0.6667, 0.2381], ["C", 0.8333, 0.0, 0.2381], ["C", 0.6667, 0.1667, 0.2381], ["C", 0.8333, 0.5, 0.2381], ["C", 0.0, 0.8333, 0.2381], ["C", 0.0, 0.3333, 0.2381], ["H", 0.1667, 0.6667, 0.2619], ["H", 0.3333, 0.0, 0.2619], ["H", 0.1667, 0.1667, 0.2619], ["H", 0.3333, 0.5, 0.2619], ["H", 0.5, 0.8333, 0.2619], ["H", 0.5, 0.3333, 0.2619], ["H", 0.6667, 0.6667, 0.2619], ["H", 0.8333, 0.0, 0.2619], ["H", 0.6667, 0.1667, 0.2619], ["H", 0.8333, 0.5, 0.2619], ["H", 0.0, 0.8333, 0.2619], ["H", 0.0, 0.3333, 0.2619], ["Ti", 0.7827, 0.0476, 0.7862], ["O", 0.6341, 0.4963, 0.7593], ["Ti", 0.647, 0.2375, 0.8311], ["Ti", 0.4432, 0.382, 0.7694], ["O", 0.3472, 0.2837, 0.9132], ["O", 0.627, 0.8672, 0.6949], ["Ti", 0.4891, 0.17, 0.6675], ["Ti", 0.7007, 0.6689, 0.9], ["Ti", 0.9837, 0.4886, 0.7234], ["O", 0.4797, 0.1056, 0.8064], ["O", 0.0008, 0.1465, 0.9143], ["O", 0.3534, 0.0534, 0.8784], ["O", 0.3382, 0.662, 0.6457], ["N", 0.7894, 0.2067, 0.8062], ["O", 0.6601, 0.0098, 0.754], ["N", 0.0055, 0.0098, 0.9626], ["Ti", 0.9521, 0.8642, 0.7712], ["O", 0.9421, 0.0098, 0.8038], ["O", 0.0713, 0.3783, 0.7123], ["O", 0.4989, 0.494, 0.9647], ["O", 0.1548, 0.8198, 0.645], ["O", 0.8202, 0.1395, 0.6465], ["O", 0.5114, 0.5143, 0.6458], ["O", 0.4104, 0.7036, 0.844], ["O", 0.1308, 0.0028, 0.9122], ["O", 0.3917, 0.4283, 0.8607], ["O", 0.0111, 0.5856, 0.802], ["N", 0.655, 0.8623, 0.8076], ["Ti", 0.8455, 0.5254, 0.9374], ["O", 0.3893, 0.0625, 0.6998], ["O", 0.9662, 0.9907, 0.6468], ["Ti", 0.5425, 0.6777, 0.674], ["O", 0.4931, 0.9773, 0.9627], ["Ti", 0.8077, 0.542, 0.777], ["O", 0.4684, 0.6931, 0.7492], ["Ti", 0.1614, 0.4945, 0.9437], ["Ti", 0.3002, 0.5467, 0.7328], ["O", 0.1666, 0.3315, 0.963], ["Ti", 0.1839, 0.5116, 0.6681], ["O", 0.9624, 0.8538, 0.8568], ["Ti", 0.1612, 0.1534, 0.9392], ["O", 0.6971, 0.4225, 0.813], ["O", 0.5232, 0.2964, 0.8528], ["Hf", 0.1191, 0.2025, 0.8156], ["N", 0.9599, 0.6699, 0.9129], ["Hf", 0.3723, 0.5878, 0.8813], ["N", 0.8684, 0.4194, 0.7566], ["O", 0.5631, 0.0119, 0.8527], ["O", 0.1592, 0.5923, 0.7493], ["Hf", 0.029, 0.7439, 0.8307], ["N", 0.992, 0.4877, 0.9596], ["O", 0.1443, 0.8942, 0.8001], ["Ti", 0.9572, 0.3605, 0.7898], ["Hf", 0.4949, 0.8224, 0.9371], ["Ti", 0.7247, 0.0815, 0.8746], ["N", 0.3552, 0.5299, 0.6937], ["Ti", 0.8225, 0.9982, 0.668], ["O", 0.5116, 0.3493, 0.6899], ["Ti", 0.5156, 0.3693, 0.9404], ["O", 0.6552, 0.3423, 0.9634], ["O", 0.306, 0.23, 0.8001], ["N", 0.6763, 0.6553, 0.8561], ["O", 0.0779, 0.8641, 0.6992], ["O", 0.6866, 0.0079, 0.9131], ["Ti", 0.0102, 0.8284, 0.9362], ["Ti", 0.79, 0.827, 0.8307], ["Ti", 0.3449, 0.2239, 0.8744], ["O", 0.8403, 0.0098, 0.8605], ["O", 0.0962, 0.0459, 0.7503], ["Ti", 0.4659, 0.7104, 0.8062], ["O", 0.3261, 0.1817, 0.9641], ["O", 0.6763, 0.8524, 0.9633], ["O", 0.7988, 0.8603, 0.7519], ["O", 0.292, 0.3935, 0.7518], ["O", 0.9742, 0.2151, 0.7673], ["Ti", 0.6405, 0.8541, 0.7354], ["O", 0.848, 0.8568, 0.9145], ["N", 0.6633, 0.482, 0.9149], ["O", 0.3795, 0.8005, 0.8996], ["O", 0.1483, 0.8389, 0.9631], ["O", 0.8492, 0.6722, 0.9637], ["N", 0.6645, 0.3357, 0.6485], ["O", 0.4164, 0.2114, 0.7537], ["O", 0.8636, 0.5294, 0.6967], ["Ti", 0.1787, 0.7466, 0.773], ["O", 0.4797, 0.5287, 0.8036], ["Ti", 0.0047, 0.0145, 0.8813], ["O", 0.6626, 0.6422, 0.6927], ["Ti", 0.5618, 0.4825, 0.8367], ["O", 0.9049, 0.0715, 0.7048], ["N", 0.1549, 0.1542, 0.8579], ["Ti", 0.0339, 0.7104, 0.6749], ["O", 0.3315, 0.7638, 0.7919], ["O", 0.6713, 0.8287, 0.6442], ["N", 0.1871, 0.3531, 0.6493], ["O", 0.0279, 0.5109, 0.6458], ["O", 0.8443, 0.6527, 0.6475], ["Ti", 0.3358, 0.0747, 0.7834], ["Ti", 0.3281, 0.3361, 0.6761], ["O", 0.1894, 0.4911, 0.9044], ["Ti", 0.2227, 0.0223, 0.718], ["N", 0.2092, 0.1944, 0.7029], ["Ti", 0.0608, 0.1858, 0.7274], ["O", 0.2703, 0.9236, 0.752], ["O", 0.9694, 0.7129, 0.7551], ["O", 0.1397, 0.6412, 0.6946], ["N", 0.5375, 0.6721, 0.9103], ["O", 0.3428, 0.1847, 0.6461], ["N", 0.3246, 0.6547, 0.9611], ["N", 0.8447, 0.7258, 0.8033], ["O", 0.4969, 0.0275, 0.6455], ["Ti", 0.3692, 0.9002, 0.868], ["O", 0.198, 0.7743, 0.8524], ["Ti", 0.8427, 0.0214, 0.939], ["Ti", 0.6955, 0.4896, 0.6748], ["O", 0.8384, 0.1517, 0.9643], ["O", 0.1095, 0.3791, 0.8143], ["O", 0.767, 0.2634, 0.8645]]}, "definitions": "The barrier for holes is the channel's valence edge less the insulator's, and that for electrons is the insulator's conduction edge less the channel's. By our own rule, the glass's valence edge passes over one filled level for every 20 anions, which in oxides usually puts it 0.2 to 0.7 eV under the highest, and with nitrogen can put it further. Its conduction edge passes over up to as many empty levels that are spread over fewer than ten atoms.", "run_times": ["r²SCAN and HSE06 on the channel's crystal (8 atoms): 8 s on 16 vCPUs (Intel Xeon).", "melt, quench and vibrations of the glass with PET-MAD, 6 runs (107 atoms): 1,695 to 2,465 s each on 4 vCPUs (AMD EPYC).", "r²SCAN relaxation of the glass in the DFT code, 6 runs (107 atoms): 314 to 590 s each on 16 vCPUs (Intel Xeon).", "levels of the glass in the DFT code, once with HSE06 and twice with dielectric-dependent PBE0, 6 runs (107 atoms): 467 to 957 s each on 16 vCPUs (Intel Xeon).", "melt and quench of the insulator on the channel with PET-MAD, 10 runs (286 atoms): 889 to 2,749 s each on 16 vCPUs (AMD EPYC, Intel Xeon).", "r²SCAN relaxation of the stack in the DFT code, 10 runs (382 atoms): 226 to 854 s each on 16 vCPUs (Intel Xeon)."]}